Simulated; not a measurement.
{"formula": "KMnInCl4", "space_group": "P2_1/m", "property": "Bader charges", "method": {"name": "r²SCAN+U+rVV10 (U = 1.7 eV on Mn), with Bader's analysis of the density", "program": "our DFT code", "known_error": "In our tests on over 100 crystals, our DFT code's and VASP's mean charges of an element differed by 0.01 e in the median, and by about 0.3 e at most, in perchlorates, where our DFT code's match a calculation with all the electrons."}, "notes": ["A Bader charge is not an oxidation state: in a salt it's usually smaller, and in an alloy it also counts how the atoms share the space.", "Our own script averages the atoms' charges, and gives any maximum of the density on a bond between two like atoms of a non-metal or metalloid to those atoms.", "The remaining notes are on the crystal's structure and ground state.", "In our tests on five chlorides and bromides, the gap in r²SCAN with a U was up to 1.5 eV too narrow.", "r²SCAN+U+rVV10 can choose the wrong magnetic order, or give one to a crystal that really has none."], "structure": {"cell": {"a": 7.05, "b": 6.963, "c": 8.68, "beta": 109.01}, "sites": [["K", "2e", 0.2152, 0.25, 0.0486], ["Mn", "2e", 0.7794, 0.25, 0.2087], ["In", "2e", 0.2751, 0.25, 0.5642], ["Cl", "2e", 0.5745, 0.25, 0.374], ["Cl", "2e", 0.5936, 0.25, 0.9288], ["Cl", "4f", -0.0129, 0.4949, 0.7369]], "relaxed_in": "r²SCAN+U+rVV10 (U = 1.7 eV on Mn)", "starting_structure": "a calculated one from the Alexandria database"}, "values": {"mean_charges_e": {"K": 0.86, "Mn": 1.37, "In": 0.82, "Cl": -0.76}, "mean_basin_volumes_Å3": {"K": 21.2, "Mn": 13.5, "In": 30.5, "Cl": 34.0}}, "ground_state": {"method": "r²SCAN+U+rVV10", "program": "our DFT code", "energy_above_hull_meV_per_atom": 80, "magnetic_order": "antiferromagnetic"}, "run_times": {"this_property": ["Our DFT code, r²SCAN+U+rVV10 single point with Bader charges (28 atoms, 48 k-points, spin-polarised): 2.2 min on 16 vCPUs (Intel Xeon)."]}}